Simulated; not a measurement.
{"formula": "Sr2GaAsSe5", "space_group": "Cmc2_1", "property": "orbital make-up of the electronic states", "method": {"name": "r²SCAN+rVV10, with Löwdin's projections of the states", "program": "our DFT code", "known_error": "In our tests on 61 crystals, our DFT code and VASP agreed within 0.05 eV on a centre and 1 point on a share nine times in ten, but another choice of orbitals often changes a share by 10 to 60% of itself, and typically moves a centre by 0.1 eV, or by 0.3 for an early metal's d and 0.7 for a metal's p."}, "notes": ["Our DFT code projects the states on free atoms' orbitals, made orthogonal by Löwdin's method, and our own script averages over energy, so counts and shares are approximate.", "A shell's centre is the mean energy of the middle 80% of its filled states, over all its element's atoms, and its marks are the means around their 10% and 90% points. Its count includes its share of the bonds, so a formally empty shell has one too.", "Energies are from the valence-band top, and states are counted down to −17 eV. A shell may have gaps between its marks, so its centre is a mean and needn't be a level. Weight in a distant band can pull a mark far out, and the centre too.", "The shares of the highest filled and the lowest empty state are means over any states that are degenerate with them. Those within 0.3 eV can differ, since a flatter band nearby can outweigh that state.", "The rest of the states lies in shells that aren't named, such as most elements' outer s, or in no orbital, as between the atoms. Most metals' empty p shells aren't projected on, so their neighbours' counts and shares take in part of that weight.", "The empty d shell of Sr is projected on for the shares, and not for the counts.", "The d shell of Sr is wide enough to take in part of the neighbours' states, so its weight in the filled states can be too high.", "These states are calculated without spin–orbit coupling, which would split Se 4p.", "The remaining notes are on the crystal's structure and ground state.", "The gap in r²SCAN+rVV10 is typically 20 to 30% too narrow, by our tests."], "values": {"filled_shells": {"Ga 4s": {"electrons_per_atom": 1.0, "centre_eV": -7.23, "lower_mark_eV": -13.2, "upper_mark_eV": -4.5}, "Ga 4p": {"electrons_per_atom": 1.8, "centre_eV": null, "lower_mark_eV": null, "upper_mark_eV": -1.8}, "As 4s": {"electrons_per_atom": 1.9, "centre_eV": -9.98, "lower_mark_eV": -14.0, "upper_mark_eV": -1.4}, "As 4p": {"electrons_per_atom": 2.6, "centre_eV": null, "lower_mark_eV": null, "upper_mark_eV": -2.0}, "Se 4p": {"electrons_per_atom": 4.8, "centre_eV": -2.23, "lower_mark_eV": -4.7, "upper_mark_eV": -0.8}}, "shares_within_0.3_eV_of_the_valence_band_top_percent": {"Se 4p": 77, "As 4s": 12, "As 4p": 4, "Sr 4d": 3, "Ga 4p": 1, "the rest": 2}, "shares_within_0.3_eV_of_the_conduction_band_bottom_percent": {"As 4p": 40, "Se 4p": 27, "Ga 4s": 8, "Sr 4d": 6, "Ga 4p": 3, "the rest": 15}, "shares_of_the_highest_filled_state_percent": {"Se 4p": 77, "As 4s": 13, "As 4p": 4, "Sr 4d": 2, "Ga 4p": 2, "the rest": 2}, "shares_of_the_lowest_empty_state_percent": {"Ga 4s": 32, "Se 4p": 25, "As 4p": 11, "Ga 4p": 10, "Sr 4d": 5, "the rest": 18}}, "structure": {"cell": {"a": 4.032, "b": 18.259, "c": 12.515}, "sites": [["Sr", "4a", 0, 0.1116, 0], ["Sr", "4a", 0, 0.1283, 0.378], ["Ga", "4a", 0, 0.4358, 0.2418], ["As", "4a", 0, 0.2183, 0.661], ["Se", "4a", 0, 0.0453, 0.6333], ["Se", "4a", 0, 0.2804, 0.0209], ["Se", "4a", 0, 0.3115, 0.3142], ["Se", "4a", 0, 0.3507, 0.6861], ["Se", "4a", 0, 0.4981, 0.905]], "relaxed_in": "r²SCAN+rVV10", "starting_structure": "a calculated one from the Alexandria database"}, "ground_state": {"method": "r²SCAN+rVV10", "program": "our DFT code", "energy_above_hull_meV_per_atom": 16, "magnetic_order": "none"}, "notes_on_the_results": {"notes": ["Part of Ga 4p lies far down, among the s bands, which pull its lower mark down to −12.8 eV, and can pull its centre too, which comes out at −5.82 eV, so neither is given as a value.", "Part of As 4p lies far down, among the s bands, which pull its lower mark down to −10.5 eV, and can pull its centre too, which comes out at −4.30 eV, so neither is given as a value."]}, "run_times": {"this_property": ["Our DFT code, r²SCAN+rVV10 single point with density of states, 2 runs (18 atoms, 147 k-points, 980-point k-mesh for the density of states): 2.6 to 2.9 min each on 16 vCPUs (AMD EPYC).", "Of these, the runs added for the analysis of the shells (methods run: r²SCAN+rVV10) used 41 vCPU-minutes.", "Of these, the runs added for the analysis of the band edges (methods run: r²SCAN+rVV10) used 46 vCPU-minutes.", "A calculation may also rest on runs that weren't added for it."]}}